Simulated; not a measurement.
{"formula": "Ag2Al2Te3S", "space_group": "C2", "property": "point defect", "of": {"defect": "S on Al's site"}, "method": {"name": "r²SCAN+rVV10 supercell at one k-point, searched from several starting structures in PBEsol, corrected for its size, and set against HSE06's band edges", "program": "VASP 6.6.1, with our DFT code for the band edges and the permittivity, and pydefect 0.10.1 for the correction", "known_error": "This sort of defect wasn't checked systematically, but donors' levels deeper than 0.1 eV were 0.4 eV from measured ones on average, and anion vacancies' 0.6 eV; formation energies were 0.5 eV off for Schottky and Frenkel pairs, nearly all in halides, and a like calculation of neutral oxygen vacancies was 0.8 eV off."}, "notes": ["Charges from +3 to −3 were calculated, in a supercell of 48 atoms whose images lie 11.5 Å apart. There, at one mean-value k-point, away from Γ, VASP relaxed 32 defect structures with PBEsol, and then, with r²SCAN+rVV10, the best at each charge that the defect held. A relaxation stops, often at its first step in the second functional, once it is predicted to gain under 4 meV more in the first or 8 meV in the second, and that gain is counted. One that runs out of steps may have up to 50 meV left. The size correction (after Kumagai and Oba) uses a static permittivity of 8.9 to 9.5 by axis.", "The remaining notes are on the crystal's structure and ground state.", "r²SCAN+rVV10 puts Cu's and Ag's filled d levels too high, so such a compound's gap is typically 0.6 to 1.1 eV too narrow, and can close."], "caution": "Some of these results are doubtful; see the notes after them.", "structure": {"cell": {"a": 12.931, "b": 6.252, "c": 6.12, "beta": 116.75}, "sites": [["Ag", "4c", 0.1121, 0, 0.8313], ["Al", "4c", 0.1183, 0.4647, 0.3849], ["Te", "2a", 0, 0.7032, 0], ["Te", "4c", 0.2476, 0.2207, 0.2635], ["S", "2b", 0, 0.2751, 0.5]], "relaxed_in": "r²SCAN+rVV10", "starting_structure": "a calculated one, made by putting other elements into a structure from the Materials Project or the Crystallography Open Database and relaxing it with the learned potential PET-OMat"}, "values": {"host_band_gap_eV": 2.15, "stable_charges": [0, -1, -2, -3], "further_charges_may_be_stable": true, "transition_levels": [{"charges": "0/-1", "above_valence_band_eV": null, "below_conduction_band_eV": null}, {"charges": "-1/-2", "above_valence_band_eV": 1.49, "below_conduction_band_eV": 0.66}, {"charges": "-2/-3", "above_valence_band_eV": 1.74, "below_conduction_band_eV": 0.41}], "formation_energy_with_fermi_level_at_valence_band_top_eV": {"+1": 2.99, "0": null, "-1": 3.18, "-2": 4.67, "-3": 6.42}, "formation_energy_with_fermi_level_in_mid_gap_eV": 2.1, "growth_for_these_energies": {"favours_the_defect": "most", "chemical_potentials_from_elements_at_0_K_eV": {"S": -1.12, "Al": -1.47}, "in_equilibrium_with": ["the phases into which the crystal would decompose, in its place", "elemental Te", "solid Ag₂Te from the Materials Project", "solid Al₂S₃ from the Materials Project", "solid AgAlTe₂ from the Materials Project"]}, "opposite_growth": {"chemical_potentials_from_elements_at_0_K_eV": {"S": -1.36, "Al": -1.1}, "in_equilibrium_with": ["the phases into which the crystal would decompose, in its place", "elemental Ag", "solid Ag₂Te from the Materials Project", "solid Al₂S₃ from the Materials Project", "solid AgAlTe₂ from the Materials Project"], "adds_to_formation_energy_eV": 0.61}, "unpaired_electrons": {"0": 1, "-1": 0, "-2": 1, "-3": 0}, "capture_of_a_carrier": {"charge_before": -2, "captures": "hole", "zero_phonon_line_eV": 1.49, "relaxation_energy_eV": 0.28, "mean_phonon_energy_meV": 14, "huang_rhys_factor": null, "classical_barrier_to_nonradiative_capture_eV": 1.28, "emission_peak_if_radiative_eV": 1.21, "emission_width_at_300_K_eV": 0.29}}, "ground_state": {"method": "r²SCAN+rVV10", "program": "our DFT code", "energy_above_hull_meV_per_atom": 37, "magnetic_order": "none"}, "notes_on_the_results": {"notes": ["Aligned by the mean electrostatic potential, HSE06's valence-band top lies 0.35 eV below r²SCAN+rVV10's, and its conduction-band bottom 0.12 eV above r²SCAN+rVV10's, whose gap is 1.69 eV with the supercell's settings. These values leave out spin–orbit coupling, which narrows the ground state's gap by 0.09 eV. Unless it is said below, a deep level stays put while those edges move, so its depth changes by that edge's shift.", "No positive state was found to be stable in the gap (though the crossing (+1/0) lies only 0.08 eV inside the valence band). At a charge of 0 the hole has a wide orbital made of the band's own states, so that hole's energy is counted from the valence-band top, and moves with it from r²SCAN to HSE06. It isn't clear whether one of its orbitals shifts with a band edge from r²SCAN to HSE06, which leaves its acceptor level (between 0.27 and 0.61 eV above the valence-band top) unsettled.", "At a charge of 0, with one unpaired electron and 36% of the atoms' spin on two Te and one Ag, it has 1 Al at 2.22 Å, 1 Te at 2.50 Å and 1 Ag at 2.53 Å, where Al had 1 S at 2.28 Å and 3 Te at 2.61 Å (of which 2 Te are now 4.61 to 4.68 Å away and 1 S is now 4.00 Å away), and lies 3.0 Å off the site, and one Ag atom has moved 4.0 Å towards the defect's site, and two Te have formed a bond of 2.90 Å. At a charge of −1, it has 1 Al at 2.22 Å, 1 Te at 2.47 Å and 1 Ag at 2.53 Å, where Al had 1 S at 2.28 Å and 3 Te at 2.61 Å (of which 2 Te are now 4.69 to 4.79 Å away and 1 S is now 4.10 Å away), and lies 3.2 Å off the site, and one Ag atom has moved 3.8 Å towards the defect's site, and two Te have formed a bond of 2.94 Å. At a charge of −2, with one unpaired electron and 47% of the atoms' spin on one Te, it has 1 Al at 2.19 Å, 1 Te at 2.47 Å and 1 Ag at 2.63 Å, where Al had 1 S at 2.28 Å and 3 Te at 2.61 Å (of which 2 Te are now 4.49 to 4.81 Å away and 1 S is now 3.66 Å away), and lies 2.8 Å off the site, and one Ag atom has moved 4.1 Å towards the defect's site, and two Te have formed a bond of 3.31 Å. At a charge of −3, it has 1 Al at 2.23 Å, 1 Te at 2.52 Å and 1 Ag at 2.61 Å, where Al had 1 S at 2.28 Å and 3 Te at 2.61 Å (of which 2 Te are now 4.17 to 4.22 Å away and 1 S is now 3.33 Å away), and lies 2.1 Å off the site, and one Ag atom has moved 4.8 Å towards the defect's site, and two Te have formed a bond of 3.23 Å.", "At a charge of +1 it or the atoms near it can rearrange, but the best such structure that was found misses being stable by 0.08 eV where it comes nearest: it has 3 Te at 2.55 to 2.60 Å and 1 S at 2.84 Å, where Al had 1 S at 2.28 Å and 3 Te at 2.61 Å, and lies 0.3 Å off the site.", "These energies put the crystal 37 meV per atom above its competing phases of other formulas, so it is taken as level with them, which narrows the chemical potentials' range or fixes them.", "At a charge of −2 the defect can capture a hole from the valence-band top, which frees 1.49 eV. The atoms then move, by 12.3 amu^½ Å in mass-weighted distance, and give 0.28 eV to phonons, so the emission peaks at 1.21 eV. By the forces that set off that motion, the phonons' mean energy is 14 meV, and so the Huang–Rhys factor is 20. That makes the band 0.15 eV wide at half its height in the cold, and 0.29 eV at 300 K. The two states' parabolas cross 1.3 eV up, which is the classical barrier to capture without light. Any error in HSE06's gap passes into these energies. Stiff modes rule the phonons' mean energy, and far softer ones the atoms' motion, so that Huang–Rhys factor can't be trusted. In our tests in GaN, this method's emission peaks were 0.15 to 0.9 eV too low.", "These numbers aren't settled, and are only for information. With the Fermi level at the valence-band top, the formation energy came out at 2.91 eV at a charge of 0. Counted from the valence-band top, the runs put the level (0/−1) at 0.27 eV.", "With the Fermi level at the valence-band top, the formation energy is 4.88 eV at a charge of +3 and 4.12 eV at +2. By these runs those charges are never stable, and in a larger cell the defect may not keep them.", "With the Fermi level less than 0.02 eV below the conduction-band bottom its energy is below zero, so it would form until it had pushed the Fermi level back.", "The size correction reaches 1.6 eV, so the energy at a charge of −3 is less sure. At a charge of 0, −1, −2 and −3 it has moved so far that it is really an interstitial beside a vacancy. Only the nearest neighbours are listed, so longer bonds may be left out."]}, "run_times": {"this_property": ["Our DFT code, r²SCAN single point, 2 runs (8 atoms): 8 s (48 k-points) and 11 s (180 k-points) on 4 vCPUs.", "Our DFT code, r²SCAN single point with band energies, 3 runs (8 atoms): from 8 s (48 k-points, bands at 5 k-points) to 20 s (48 k-points, bands at 106 k-points) on 4 vCPUs, summing to 36 s.", "Our DFT code, HSE06 single point with band energies (8 atoms, 50 k-points, bands at 4 k-points): 2.2 min on 16 vCPUs (AMD EPYC).", "Our DFT code, r²SCAN DFPT Γ-point phonons, permittivity and Born charges with their ground state (8 atoms, 72 k-points, further k-points of its own for the field's response): 76 s on 16 vCPUs (Intel Xeon).", "pydefect, finite-size charge corrections, 37 runs: 2 to 3 s each on 4 vCPUs, summing to 81 s.", "Its runs, timed or not, include those on the perfect crystal, and any on an element, but not those behind its hull of competing phases."]}}